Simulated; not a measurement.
{"film": "amorphous In–Ga–Zn oxide (In:Ga:Zn = 1:2:1)", "defect": "one added H", "method": "Plane-wave PAW DFT in VASP 6.6.1, with the potentials In_d, Ga_d_GW, Zn, O and H, at 450 eV, in a periodic amorphous cell of about 72 metal atoms, made self-consistent at the one k-point (¼, ¼, ¼). Each run begins with a rough one in PBEsol, which in a charged cell gives a BRMIX warning, as it starts from neutral atoms. Every run is a single point at a structure that r²SCAN relaxed in our DFT code, in a cell that a learned potential had quenched. A defect's structure is a minimum from a search about one site. It needn't be the lowest there, nor its charge the stable one. The cell has one defect for about 100 O, and a uniform background cancels any charge. Its O are matched to the perfect film's by the least movement, which also names any vacant site, and a distance from the defect is from the nearest of that site and its H. r²SCAN and LAK are meta-GGAs, and HSE06 is a screened hybrid. A shift is a core electron's binding energy, as XPS sees it, less its element's mean in the perfect cell. An initial-state shift has no hole, and is that of the depth of r²SCAN's 1s level, for the metals too. A shift with the hole comes from the cost in total energy of taking an electron from one atom's O 1s, In 3d, Ga 2p or Zn 2p shell and out of the cell, while the valence electrons relax, without spin, and the atoms and the other core electrons are held. That cost less the 1s level's depth is set against its mean over eight O, or two atoms of that metal, drawn at random from the perfect cell, and the difference is added to the initial-state shift. A defect's cell is aligned with the perfect one on the levels of the half of the atoms that lie furthest from the defect. The atoms described are any hydroxyl's O, the nearest metal to any H on metal and, where electrons are trapped, the nearby metal or pair of metals whose spheres gain most s electrons in r²SCAN. Beside an H, those must also match the metals that hold the electrons in our DFT code. If that leaves no O or no metal, the most changed one is added, which is that within 4 Å whose 1s level the defect moves most, up or down. In, Ga and Zn count as bonded to O within 2.65, 2.35 and 2.5 Å, and to H within 2.45, 2.2 and 2.25, and H to O within 1.3.", "film's_making": "The film is modelled by 8 cubic, periodic and stoichiometric cells of 171 atoms, with no surface and no hydrogen of their own. A learned potential cooled each from a melt, at 10 K/ps from 1,900 to 700 K, at no pressure. r²SCAN relaxed the cells to zero pressure, though a cube keeps a shear stress of about 1 GPa, and aged them: it put a vacancy (neutral, and +2) or a proton at each O, or a hydride beside each metal atom, relaxed, undid that and relaxed again, and kept any form that was over 0.04 eV lower with no O–O or metal–metal bond. A wider search can still find lower ones. A sputtered or ALD film isn't made so, and its structure may differ.", "known_errors": "An initial-state shift can have the wrong sign beside a defect: in our first 450 or so defects, r²SCAN's hole added 0.4 to 1.0 eV at a hydroxyl, and took 0.3 to 1.0 eV from a metal with trapped electrons, 0.2 ± 0.1 from a hydride's metal and 0.1 ± 0.2 from an O beside a vacancy. Beside a charged defect that was alone, with no free carriers, the shifts would be roughly 0.2 eV higher for each positive charge and lower for each negative one, which can be 100% of them, and that isn't added. The few drawn atoms leave the zero of the shifts with a hole unsure by about 0.04 eV, or 8% of a shift of 0.5 eV. In five defects' cells, a cutoff of 600 eV or four k-points moved r²SCAN's shifts by at most 0.01 eV, or 2% of their mean size. Between gases, such shifts were within about 5% of those of PySCF with all electrons, though each metal had only two or three gases. No larger cell was tried, and no second code has repeated a film.", "lab_check": "Against hydroxyls' measured O 1s shifts in eight crystalline hydroxides and oxyhydroxides, r²SCAN's were 14% (0.16 eV) off on average, mostly too small, which passes our bar of 25%. LAK's and HSE06's were 12% off. In amorphous InGaZnO₄, ZnGa₂O₄ and ZnAl₂O₄, seven separations of O 1s from a metal's line, less the same in that metal's own oxide, were 92% (0.23 eV) off in r²SCAN, which misses that bar, though the sources themselves scatter by 0.1 to 0.3 eV. The shifts of metal–metal bonds in GaSe and InSe had the right sign and were 33% too small, but are too few for a test. No shift at a vacancy or a hydride was checked.", "series": "XPS shifts: added H atoms in amorphous In–Ga–Zn oxide (In:Ga:Zn = 1:2:1)", "cell": {"name": "cell 4, site 90", "atoms_with_no_defect": "In18 Ga36 Zn18 O99", "side_Å": 12.97, "film's_density_g/cm³": 5.66}, "charge": "−1", "hydrogen_is": "a hydroxyl", "atoms_within_4_Å_of_the_defect_or_described_below,_by_their_numbers_in_this_cell,_xyz_in_Å": "H 171: 0.00 0.00 0.00; O 90: -0.77 -0.43 0.40; Zn 61: -2.33 0.78 0.17; Zn 67: -0.34 -0.72 2.35; Zn 59: -0.95 -2.24 -0.73; O 133: -0.11 -1.32 -2.18; O 88: 0.30 2.54 -0.03; O 122: 1.53 -1.16 2.13; O 151: 2.71 1.00 0.61; Ga 52: 1.66 2.43 1.20; Ga 39: 0.69 2.49 -1.86; O 145: -2.94 0.45 -1.60; In 9: -1.61 -0.14 -3.06; O 166: 2.18 1.42 -2.30; O 100: -0.84 2.01 -2.74; O 157: -1.23 0.71 3.20; Ga 31: 3.37 0.66 -1.09; Ga 23: 1.34 -2.98 1.60; Ga 40: 3.10 -0.31 1.92; O 156: 3.09 -1.18 -1.77; O 73: -0.51 -2.62 2.64; O 72: -2.67 2.54 0.82; O 80: -0.03 -3.77 0.41; O 93: -2.62 -2.76 0.01; O 136: 1.38 2.16 2.99; O 74: -3.59 -0.09 1.63; In 5: 1.61 -2.02 -3.04; In 16: 3.39 -2.82 -0.29", "about_this_form": ["Its H is bonded as at charge +1, and metals nearby trap the two further electrons. Except in Ga-rich films with no In, such forms nearly always lie over their site's form at +1 in HSE06, even with the Fermi level at the conduction edge.", "The film doesn't go back once this defect is undone, so its changes include a lasting rearrangement."], "atoms": [{"line": "O 1s of atom 90", "is": "a hydroxyl's O", "neighbours_(and_how_many_O_each_metal_has)": "Zn at 1.99 Å (4 O), Zn at 2.02 Å (4 O), Zn at 2.14 Å (4 O); H at 0.966 Å", "from_the_defect_Å": 0.97, "in_the_perfect_film": "Zn at 1.93 Å (4 O), Zn at 1.94 Å (4 O), Zn at 2.01 Å (4 O), Ga at 2.02 Å (5 O)", "moved_from_there_Å": 0.86, "initial-state_shift_in_r²SCAN_eV": 0.87, "of_which_the_change_from_the_perfect_film_eV": 1.27, "shift_with_the_hole_eV": {"r²SCAN": 1.64, "LAK": 1.72, "HSE06": 1.62}}, {"line": "In 3d of atom 16", "is": "a metal with a share of the trapped electrons", "neighbours": "O at 2.16, 2.23, 2.32 and 2.35 Å; nearest metal Ga at 2.79 Å", "from_the_defect_Å": 4.42, "in_the_perfect_film": "O at 2.01, 2.11, 2.11, 2.15 and 2.23 Å; nearest metal Ga at 3.09 Å", "moved_from_there_Å": 0.35, "s_electrons_gained_in_r²SCAN": 0.15, "initial-state_shift_in_r²SCAN_eV": 0.23, "of_which_the_change_from_the_perfect_film_eV": 0.29, "shift_with_the_hole_eV": {"r²SCAN": -0.35, "LAK": -0.34, "HSE06": -0.42}}, {"line": "Ga 2p of atom 23", "is": "a metal with a share of the trapped electrons", "neighbours": "O at 1.88, 1.91, 1.98 and 2.15 Å; nearest metal In at 2.79 Å", "from_the_defect_Å": 3.64, "in_the_perfect_film": "O at 1.86, 1.87, 1.88, 1.94 and 2.07 Å; nearest metal Zn at 2.85 Å", "moved_from_there_Å": 0.26, "s_electrons_gained_in_r²SCAN": 0.06, "initial-state_shift_in_r²SCAN_eV": 0.21, "of_which_the_change_from_the_perfect_film_eV": 0.5, "shift_with_the_hole_eV": {"r²SCAN": -0.36, "LAK": -0.41, "HSE06": -0.39}}], "other_atoms_within_4_Å": {"columns": "the atom (and its neighbours), its distance from the defect in Å, its initial-state shift in r²SCAN, and the change in that from the perfect film, in eV", "rows": ["Zn 61 (4 O) 2.46 -0.24 -0.02", "Zn 67 (4 O) 2.48 0.06 0.30", "Zn 59 (4 O) 2.54 0.38 0.39", "O 133 (In2Zn) 2.55 -0.03 0.02", "O 88 (Ga2Zn) 2.55 0.43 0.07", "O 122 (Ga2Zn) 2.87 -0.14 -0.14", "O 151 (Ga3) 2.96 0.72 0.18", "Ga 52 (4 O) 3.18 0.16 0.18", "Ga 39 (4 O) 3.19 0.23 0.06", "O 145 (InZn2) 3.38 -0.85 -0.12", "In 9 (6 O) 3.46 -0.25 -0.13", "O 166 (InGa2) 3.47 0.50 0.09", "O 100 (InGa2) 3.50 0.12 0.01", "O 157 (InGaZn) 3.50 0.31 0.18", "Ga 31 (4 O, was 5 O) 3.60 0.60 0.13", "Ga 40 (4 O) 3.66 -0.13 -0.07", "O 156 (In3Ga) 3.75 0.30 -0.02", "O 73 (In2GaZn) 3.75 -0.21 0.06", "O 72 (GaZn2) 3.78 -0.62 0.02", "O 80 (InGa2Zn) 3.79 0.43 0.31", "O 93 (InGaZn2) 3.80 -0.24 0.63", "O 136 (InGa2) 3.93 0.23 0.15", "O 74 (InGa2Zn) 3.94 0.21 0.60", "In 5 (5 O) 3.99 0.36 0.26"]}, "initial-state_shifts_in_r²SCAN_of_the_cell's_98_O_other_than_a_hydroxyl's": {"mean_change_from_the_perfect_film_of_the_15_within_4_Å_eV": 0.14, "greatest_eV": {"here": 0.76, "at_the_same_sites_in_the_perfect_film": 0.71}, "number_over_+0.8_eV": {"here": 0, "at_the_same_sites_in_the_perfect_film": 0}}, "rough_addition_to_the_shifts_beside_the_defect_if_it_were_alone,_with_no_background_or_free_carriers,_as_a_point_charge_in_the_film's_calculated_static_permittivity_eV": -0.22, "mean_seconds_for_one_hole_on_16_vCPUs,_with_the_last_two_starting_from_r²SCAN's_orbitals": {"the start in PBEsol": 278, "r²SCAN": 441, "LAK": 437, "HSE06": 2652}, "run_times": ["r²SCAN ground state, with core levels and field gradients, in VASP, 2 runs (171 to 172 atoms): 1,137 to 1,159 s each on 16 vCPUs (AMD EPYC).", "single points with a core hole in r²SCAN, then LAK, then HSE06, in VASP, 3 runs (172 atoms): 3,201 to 4,533 s each on 16 vCPUs (Intel Xeon).", "LAK ground state, with core levels and field gradients, in VASP (172 atoms): 1,084 s on 16 vCPUs (Intel Xeon).", "HSE06 ground state, with core levels and field gradients, in VASP (172 atoms): 4,026 s on 16 vCPUs (AMD EPYC)."]}